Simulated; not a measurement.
{"formula": "Zr2.5Sc2.5Si3", "space_group": "P6_3/mcm", "property": "random alloy", "of": {"alloy": "(Zr1-xScx)5Si3", "x": 0.5}, "method": {"name": "r²SCAN on a special quasirandom cell of 64 atoms, at 0 K and without the entropy of mixing", "program": "The DFT code, and icet 4.0 for the arrangement", "known_error": "We have no test on such alloys, and in our tests on eight alloys of two metals, the mixing energy missed the measured or fitted one by 17 meV per atom on average, and by 48 in Cu–Au."}, "notes": ["Neither end member was found to have moments, and the cell was calculated without spin.", "Zr is spread evenly over 2 kinds of site, though real atoms may prefer one."], "structure": {"cell": {"a": 7.937, "c": 5.691}, "sites": [[{"Zr": 0.5, "Sc": 0.5}, "4d", "1/3", "2/3", 0], [{"Zr": 0.5, "Sc": 0.5}, "6g", 0.2485, 0, 0.25], ["Si", "6g", 0.6101, 0, 0.25]], "relaxed_in": "r²SCAN", "starting_structure": "one between the relaxed Zr5Si3 and Sc5Si3, both begun in the structure of Zr5Si3, which is a measured one from the Crystallography Open Database"}, "values": {"mixing_energy_meV_per_atom": 12.5, "interaction_parameter_eV_per_shared_site": 0.08, "formation_energy_eV_per_atom": -0.826, "density_g_per_cm3": 4.54, "volume_Å3_per_atom": 19.41, "volume_above_vegards_law_percent": -0.4}, "ground_state": {"method": "r²SCAN", "program": "dft", "energy_above_hull_meV_per_atom": 24}, "notes_on_the_results": {"notes": ["Among measured and predicted phases the hull is of Sc5Si3 (P6_3/mcm), Zr3Si2 (P4/mbm) and Zr2Si (I4/mcm), and lies 12 meV per atom below the end members in this structure, from which the mixing energy is taken.", "The mixing energy takes the end members on the cell's own k-points, and would be 12.7 meV per atom with them on their usual meshes. In our tests on small cells of metals, the k-points left errors of up to 4 meV per atom in the mixing energy.", "The structure is the supercell's average, in Zr5Si3's symmetry, and the atoms lie up to 0.08 Å from its sites. A learned potential took the relaxation's first steps, and DFT finished it.", "The formation energy is relative to ω-Zr (lower in r²SCAN than its usual form), hcp Sc (ferromagnetic in r²SCAN, unlike the real metal; the moments lower that metal by about 40 meV per Sc atom) and diamond Si."]}, "run_times": {"this_property": ["r²SCAN single point, 9 runs (16 atoms): from 9 s (175 k-points, light settings) to 72 s (175 k-points, spin-polarised, light settings) on 4 vCPUs, summing to 3.3 min.", "r²SCAN single point, 4 runs: from 18 s (16 atoms, 441 k-points) to 32 s (32 atoms, 100 k-points, spin-polarised, light settings) on 16 vCPUs, summing to 1.7 min.", "r²SCAN relaxation (16 atoms, 175 k-points, 4 steps): 18 s on 4 vCPUs (Intel Xeon 6975P-C).", "r²SCAN single point with band energies (16 atoms, 175 k-points, bands at 96 k-points): 31 s on 4 vCPUs (AMD EPYC).", "The learned potential PET-MAD, first guess at the structure, which DFT may not use (16 atoms): 14 s on 4 vCPUs (AMD EPYC).", "r²SCAN single point, 7 runs (16 atoms): from 17 s (6×6×6 k-mesh, light settings) to 45 s (150 k-points, spin-polarised, light settings) on 4 vCPUs (Intel Xeon), summing to 3.5 min.", "r²SCAN single point, 9 runs: from 9 s (16 atoms, 441 k-points) to 3.5 min (64 atoms, 84 k-points) on 16 vCPUs, summing to 8.1 min.", "r²SCAN relaxation, 2 runs: 10 s (16 atoms, 175 k-points, 3 steps) and 4.0 min (64 atoms, 40 k-points, 5 steps) on 16 vCPUs (Intel Xeon).", "r²SCAN single point with band energies (16 atoms, 175 k-points, bands at 92 k-points): 7 s on 16 vCPUs (AMD EPYC).", "The learned potential PET-MAD, relaxations of the shaken end members, with the choice of their supercell (64 atoms): 41 s on 4 vCPUs (AMD EPYC).", "icet and the learned potential PET-MAD, search for a special quasirandom structure, and its relaxation to start DFT from (64 atoms): 28 s on 4 vCPUs (Intel Xeon).", "Together these used 4.4 vCPU-hours.", "Its runs, timed or not, include those on its pure end members."]}}